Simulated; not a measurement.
{"material": "amorphous SiO₂/largely crystalline HfO₂ with an oxide layer of Eu, at 3.6×10¹⁴ cations/cm²", "family": "thinner and thicker dipole layers between amorphous silica and largely crystalline hafnia", "design": {"dopant": "Eu", "codopant": null, "share": 50, "cations": 4}, "added_cations_1e14_per_cm2": {"Eu": 3.63}, "method": "Learned potentials made this structure. NEP89 quenched the two films, and PET-MAD relaxed them, and then, with every mass set to 25 u, melted the middle of the stack at 5000 K, held it at 3200 K for 4.5 ps, cooled it to 1400 K in 9 ps and then to 100 K, and relaxed it. r²SCAN in VASP at 420 eV (PAW, Γ point, dipole correction) then relaxed it for up to 12 steps, towards 0.12 eV/Å. Atoms tagged 0 stayed where the potentials put them, and those tagged 2 moved as one body. A threshold shift is the vacuum step of a blank, which is the same stack with a layer of HfO₂, less this stack's. The learned potential is poor for open 4f shells, so it melted Y in place of Eu, and only the DFT relaxation tells the two apart. There Eu is trivalent, with its 4f electrons held in the core, so their levels are left out of the gap. Our DFT code has no PAW file of Eu, Gd or Yb with 4f in the core, so VASP calculated these cells. The undoped ones are our DFT code's. The blank's layer has as many cations as this one. What HSE06 adds to the blank is taken from a blank with eight. No cell was tested for whether bonds still join the silica to the hafnia.", "check_against_measurements": "At this dose the method failed its check. With La, Al and Y, mean shifts from the blank were 0.165 V off, where predicting no shift gives 0.166, though the three came out in the measured order. From the stack with no layer, which wasn't the check's zero, they were 0.05 V off. The measured values were interpolated or scaled from other doses, and the other elements and quantities are unchecked at this one. No measured shift was compared for Eu.", "limits": "There is no silicon channel, gate metal or fixed charge, and the layer was put at the interface by hand. The potentials have no explicit long-range electrostatics. PET-MAD's energies favour large dipoles more than r²SCAN's do, so it probably exaggerates differences between layers. The slab's free faces can set its gap. The melt's height is fixed by an assumed volume for each oxide, which the added thickness mostly repeats.", "note": "This is one small glass. Its step scatters from glass to glass by 0.6 to 1.2 V, depending on the layer, so only the mean of many is a prediction. A state's shares are of its weight inside VASP's PAW spheres, and another division would give other shares.", "zero_of_the_shifts": "The blank only adds HfO₂ to HfO₂, which should shift nothing, yet its vacuum step lies 0.21 ± 0.05 V from that of the stack with no layer, for an unknown cause. So the zero of these shifts is unsure by about that much, and those from the blank were mostly more negative than the measured ones.", "threshold_shift_of_all_cells_V": {"mean": -0.26, "standard_error": 0.078, "cells": 127, "mean_from_the_stack_with_no_layer": -0.049}, "r2SCAN": {"vacuum_step_hafnia_less_silica_eV": -0.642, "slab_gap_eV": 4.163, "highest_filled_state_shares": {"O": 0.94, "Si": 0.0, "Hf": 0.06, "Eu": 0.0}, "lowest_empty_state_shares": {"O": 0.14, "Si": 0.03, "Hf": 0.27, "Eu": 0.56}, "threshold_shift_V": -1.029, "largest_force_left_eV_per_angstrom": 0.094, "dopants": {"Eu": {"effective_coordination_number": 4.8, "oxygen_bond_angstrom": 2.275, "share_of_its_oxygens_on_Si": 0.83, "share_of_its_oxygens_on_Hf": 0.33}}, "Si_O_Si_bridges": 40, "oxygens_on_one_Si": 16, "O_O_bonds": 0}, "structure_from_the_learned_potentials": {"cell_angstrom": [10.5, 10.5, 28.0], "elements": "O Si O O O O O O O O O O O Si Si Si O O Si Si O O O O Si Si O Si Si O Si O Si O O O O Si O Si Si O O O Si O O O O O Si O O O O O O O Si O Si O Si O O Si Si Si Si O O O Hf O O Hf Hf O O O O O O O O O O O O Hf O O O Hf O Hf O O O O O O Hf O Hf O O Hf Hf Hf O O Hf O O O Hf Hf O O O O Hf O Hf Hf O Hf O Hf O Hf O O Hf Hf O O O Hf O O O Hf Eu Eu O O O Eu O O Eu O", "tags": "0110011100010000110011011111000110010011100000101001011000011110001100111112112222211121222111121121222111221121222211221121212211222112221112121111111111", "positions_angstrom": [[9.02, 7.674, 6.065], [7.334, 9.27, 14.412], [1.111, 2.849, 11.514], [6.569, 7.898, 8.675], [5.704, 0.952, 7.717], [2.763, 7.317, 10.81], [7.784, 5.389, 12.404], [2.46, 1.934, 9.439], [7.184, 9.766, 6.127], [5.627, 4.313, 5.499], [6.888, 3.154, 7.384], [0.707, 1.07, 13.558], [9.786, 10.264, 6.025], [10.114, 6.482, 6.403], [3.222, 9.884, 6.345], [6.782, 3.162, 5.756], [9.811, 7.105, 12.807], [0.498, 8.802, 11.439], [4.653, 4.762, 6.765], [9.652, 3.538, 6.04], [5.83, 6.046, 10.515], [0.423, 6.489, 10.371], [3.261, 10.345, 7.897], [5.811, 2.71, 9.747], [6.221, 5.392, 12.013], [1.921, 6.292, 9.791], [2.323, 9.923, 10.181], [10.0, 7.466, 11.273], [9.175, 4.836, 8.662], [6.327, 1.685, 5.265], [5.993, 0.391, 6.193], [7.044, 9.919, 10.272], [2.133, 8.771, 11.255], [0.166, 2.249, 5.898], [3.303, 5.57, 6.34], [9.989, 3.593, 13.332], [5.41, 5.811, 7.731], [2.508, 6.942, 6.757], [2.805, 9.147, 12.643], [5.194, 2.606, 11.24], [7.782, 8.769, 9.394], [2.224, 7.022, 8.35], [3.272, 8.268, 6.265], [9.987, 6.098, 7.995], [8.67, 9.215, 6.556], [1.891, 0.118, 5.724], [8.672, 7.892, 10.443], [4.352, 3.371, 7.601], [6.66, 9.655, 12.864], [10.084, 5.055, 5.593], [0.534, 0.724, 6.427], [9.61, 4.191, 10.042], [1.067, 7.062, 6.046], [3.69, 3.098, 11.362], [5.233, 6.108, 13.09], [8.748, 9.251, 8.177], [8.274, 3.358, 5.184], [9.363, 3.619, 7.623], [5.638, 2.512, 8.19], [5.273, 5.198, 17.44], [6.925, 0.281, 11.66], [2.075, 7.651, 17.108], [0.841, 2.667, 13.131], [4.597, 10.316, 5.625], [0.81, 0.624, 8.057], [6.348, 6.304, 8.931], [2.321, 3.162, 10.49], [2.608, 7.149, 15.596], [2.168, 0.381, 8.947], [7.698, 5.417, 8.926], [8.12, 1.287, 11.841], [2.279, 4.699, 9.86], [0.366, 9.154, 17.322], [10.264, 0.303, 18.085], [4.548, 0.086, 18.017], [2.055, 0.81, 22.383], [2.1, 1.328, 15.225], [7.133, 5.083, 15.487], [3.804, 7.209, 22.815], [3.804, 10.016, 22.756], [7.303, 10.018, 22.764], [7.306, 1.959, 22.814], [3.805, 4.766, 22.761], [7.273, 8.045, 19.256], [7.591, 5.689, 18.311], [0.448, 8.18, 19.175], [9.045, 4.813, 20.807], [8.975, 2.937, 17.216], [9.054, 7.534, 21.0], [9.054, 0.812, 22.386], [5.553, 10.061, 20.802], [3.832, 0.483, 15.211], [1.385, 7.355, 14.607], [5.673, 1.472, 18.901], [0.133, 3.002, 19.215], [2.055, 6.061, 22.388], [6.096, 3.714, 12.016], [3.519, 5.775, 15.599], [9.044, 10.062, 20.802], [2.098, 3.02, 14.065], [7.303, 4.768, 22.769], [5.554, 4.812, 20.807], [5.556, 0.811, 22.387], [3.839, 7.298, 19.251], [5.749, 6.781, 18.838], [1.166, 10.061, 15.708], [3.804, 1.957, 22.814], [0.306, 3.397, 21.288], [0.478, 4.021, 17.496], [1.95, 6.628, 18.97], [2.052, 4.808, 20.805], [5.476, 1.085, 11.703], [3.807, 8.646, 21.285], [2.056, 2.282, 20.996], [5.555, 7.534, 21.002], [2.052, 10.057, 20.801], [5.521, 6.332, 15.58], [9.025, 7.014, 18.764], [0.302, 10.016, 22.753], [0.306, 7.209, 22.814], [5.635, 2.626, 17.104], [7.369, 0.594, 18.648], [0.305, 8.646, 21.284], [9.324, 7.99, 17.078], [7.305, 3.402, 21.291], [9.057, 1.65, 18.829], [7.306, 7.21, 22.816], [3.806, 3.398, 21.287], [7.217, 3.097, 19.201], [7.221, 3.964, 17.296], [0.306, 1.957, 22.813], [9.053, 6.063, 22.391], [5.557, 2.284, 21.002], [6.599, 7.801, 14.5], [4.89, 9.712, 16.344], [5.556, 6.062, 22.392], [9.055, 2.286, 21.0], [0.304, 4.767, 22.759], [5.588, 7.746, 17.056], [3.798, 3.683, 17.391], [2.356, 4.948, 17.959], [2.055, 7.531, 20.998], [2.082, 2.645, 16.768], [7.304, 8.651, 21.288], [9.18, 5.59, 14.32], [0.421, 9.172, 13.787], [10.277, 4.98, 15.969], [0.076, 5.699, 18.65], [4.017, 2.986, 19.159], [4.756, 8.244, 13.026], [8.898, 9.325, 14.384], [6.59, 10.199, 15.499], [8.6, 3.394, 11.661], [3.934, 8.142, 15.1]]}, "structure_after_r2SCAN": {"cell_angstrom": [10.5, 10.5, 28.0], "elements": "O Si O O O O O O O O O O O Si Si Si O O Si Si O O O O Si Si O Si Si O Si O Si O O O O Si O Si Si O O O Si O O O O O Si O O O O O O O Si O Si O Si O O Si Si Si Si O O O Hf O O Hf Hf O O O O O O O O O O O O Hf O O O Hf O Hf O O O O O O Hf O Hf O O Hf Hf Hf O O Hf O O O Hf Hf O O O O Hf O Hf Hf O Hf O Hf O Hf O O Hf Hf O O O Hf O O O Hf Eu Eu O O O Eu O O Eu O", "tags": "0110011100010000110011011111000110010011100000101001011000011110001100111112112222211121222111121121222111221121222211221121212211222112221112121111111111", "positions_angstrom": [[9.02, 7.674, 6.065], [7.411, 9.363, 14.391], [1.138, 2.92, 11.576], [6.569, 7.898, 8.675], [5.704, 0.952, 7.717], [2.743, 7.334, 10.826], [7.809, 5.434, 12.405], [2.423, 1.937, 9.461], [7.184, 9.766, 6.127], [5.627, 4.313, 5.499], [6.888, 3.154, 7.384], [0.826, 1.224, 13.689], [9.786, 10.264, 6.025], [10.114, 6.482, 6.403], [3.222, 9.884, 6.345], [6.782, 3.162, 5.756], [9.884, 7.165, 12.833], [0.498, 8.875, 11.434], [4.653, 4.762, 6.765], [9.652, 3.538, 6.04], [5.837, 6.051, 10.506], [0.403, 6.554, 10.365], [3.261, 10.345, 7.897], [5.811, 2.709, 9.744], [6.246, 5.426, 12.016], [1.902, 6.317, 9.802], [2.35, 9.919, 10.166], [10.004, 7.535, 11.296], [9.175, 4.836, 8.662], [6.327, 1.685, 5.265], [5.993, 0.391, 6.193], [7.016, 9.953, 10.237], [2.128, 8.797, 11.26], [0.166, 2.249, 5.898], [3.303, 5.57, 6.34], [10.086, 3.695, 13.437], [5.41, 5.811, 7.731], [2.508, 6.942, 6.757], [2.805, 9.201, 12.642], [5.21, 2.636, 11.246], [7.771, 8.786, 9.397], [2.224, 7.022, 8.35], [3.272, 8.268, 6.265], [9.987, 6.098, 7.995], [8.67, 9.215, 6.556], [1.891, 0.118, 5.724], [8.656, 7.946, 10.481], [4.352, 3.371, 7.601], [6.729, 9.68, 12.84], [10.084, 5.055, 5.593], [0.534, 0.724, 6.427], [9.674, 4.214, 10.026], [1.067, 7.062, 6.046], [3.702, 3.12, 11.337], [5.274, 6.16, 13.082], [8.748, 9.251, 8.177], [8.274, 3.358, 5.184], [9.363, 3.619, 7.623], [5.638, 2.512, 8.19], [5.484, 5.44, 17.623], [6.942, 0.308, 11.632], [2.289, 7.887, 17.238], [0.951, 2.798, 13.213], [4.597, 10.316, 5.625], [0.81, 0.624, 8.057], [6.348, 6.304, 8.931], [2.316, 3.188, 10.495], [2.776, 7.343, 15.732], [2.168, 0.381, 8.947], [7.698, 5.417, 8.926], [8.153, 1.294, 11.806], [2.256, 4.72, 9.854], [0.589, 9.424, 17.489], [10.498, 0.591, 18.212], [4.846, 0.304, 18.118], [2.308, 1.068, 22.497], [2.222, 1.565, 15.362], [7.277, 5.268, 15.639], [4.057, 7.466, 22.929], [4.057, 10.274, 22.87], [7.556, 10.275, 22.877], [7.559, 2.217, 22.928], [4.057, 5.024, 22.875], [7.515, 8.295, 19.385], [7.83, 5.969, 18.406], [0.69, 8.445, 19.311], [9.297, 5.071, 20.921], [9.198, 3.224, 17.362], [9.306, 7.792, 21.114], [9.306, 1.07, 22.5], [5.806, 10.319, 20.916], [3.936, 0.722, 15.381], [1.56, 7.509, 14.73], [5.914, 1.706, 19.031], [0.386, 3.269, 19.338], [2.308, 6.318, 22.502], [6.104, 3.75, 12.012], [3.708, 5.976, 15.758], [9.296, 10.319, 20.916], [2.228, 3.186, 14.109], [7.555, 5.026, 22.883], [5.806, 5.07, 20.92], [5.808, 1.069, 22.501], [4.078, 7.567, 19.369], [5.988, 7.051, 18.964], [1.316, 10.291, 15.832], [4.057, 2.214, 22.927], [0.558, 3.655, 21.402], [0.719, 4.302, 17.626], [2.192, 6.88, 19.106], [2.305, 5.066, 20.919], [5.495, 1.115, 11.722], [4.059, 8.904, 21.399], [2.308, 2.54, 21.11], [5.807, 7.791, 21.116], [2.305, 10.315, 20.914], [5.692, 6.531, 15.76], [9.262, 7.276, 18.902], [0.555, 10.274, 22.867], [0.558, 7.466, 22.927], [5.853, 2.876, 17.252], [7.626, 0.88, 18.802], [0.558, 8.903, 21.398], [9.563, 8.269, 17.231], [7.557, 3.66, 21.404], [9.305, 1.94, 18.963], [7.559, 7.468, 22.93], [4.058, 3.655, 21.401], [7.451, 3.369, 19.336], [7.43, 4.212, 17.462], [0.559, 2.215, 22.926], [9.306, 6.321, 22.505], [5.81, 2.542, 21.116], [6.716, 7.882, 14.55], [5.033, 9.922, 16.428], [5.808, 6.32, 22.506], [9.307, 2.543, 21.114], [0.556, 5.025, 22.873], [5.789, 7.985, 17.165], [4.013, 3.912, 17.543], [2.602, 5.197, 18.114], [2.307, 7.789, 21.112], [2.29, 2.918, 16.871], [7.557, 8.909, 21.402], [9.285, 5.695, 14.42], [0.558, 9.328, 13.875], [10.53, 5.2, 16.068], [0.319, 5.977, 18.756], [4.241, 3.205, 19.295], [4.796, 8.292, 13.049], [8.97, 9.448, 14.371], [6.653, 10.332, 15.436], [8.687, 3.425, 11.717], [4.08, 8.342, 15.214]]}, "run_times": ["melt and quench of 2 cells with the learned potential PET-MAD, 64 runs (154 atoms): 1,886 to 5,614 s each on 4 vCPUs (AMD EPYC, Intel Xeon).", "r²SCAN relaxation in VASP, 127 runs (154 atoms): 874 to 3,984 s each on 16 vCPUs (AMD EPYC, Intel Xeon).", "HSE06 single point in VASP, 4 runs (154 atoms): 1,485 to 1,872 s each on 16 vCPUs (AMD EPYC, Intel Xeon)."]}